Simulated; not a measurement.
{"formula": "Ca3BiN", "space_group": "P6_3/mmc", "property": "refractive index and optical absorption", "method": {"name": "r²SCAN+rVV10 by independent particles, moved to HSE06's gap, without excitons, local fields, phonons or spin–orbit coupling", "program": "dft", "known_error": "In our tests on 54 crystals with direct gaps over 1.2 eV, it missed the refractive index measured below the gap by 3% on average, while Abbe numbers were about a quarter too high, and absorption near the edge was often only half the measured."}, "notes": ["If p, d or f levels of Bi form a band edge, spin–orbit coupling mixes them, which can shrink the spread between polarisations.", "The onsets share the error of HSE06's gap. In our tests on 56 compounds of Tl, Pb or Bi, HSE06 without spin–orbit coupling missed the measured gap by 0.5 eV on average, and was usually too wide.", "The remaining notes are on the crystal's structure and ground state.", "Without spin–orbit coupling, the gap in r²SCAN+rVV10 of a compound of Pb, Bi or Po can be far wider than the real one, as it is in PbTe and Bi₂Te₃.", "With spin–orbit coupling a gap in r²SCAN+rVV10 is usually too narrow, so it needn't be nearer the real one than the gap without."], "caution": "Some of these results are doubtful; see the notes after them.", "structure": {"cell": {"a": 6.89, "c": 5.968}, "sites": [["Ca", "6h", 0.8486, 0.6972, 0.25], ["Bi", "2c", "1/3", "2/3", 0.25], ["N", "2a", 0, 0, 0]], "relaxed_in": "r²SCAN+rVV10", "starting_structure": "a calculated one from the Alexandria database"}, "values": {"refractive_index_at_long_wavelengths": 3.09, "electronic_permittivity": 9.54, "refractive_index_at_589_nm": 3.55, "refractive_index_at_589_nm_by_polarisation": {"across c": 3.66, "along c": 3.33}, "birefringence_at_long_wavelengths": 0.297, "birefringence_at_589_nm": 0.324, "abbe_number": null, "onset_of_direct_absorption_at_1_per_μm_eV": 1.08, "onset_above_band_gap_eV": 0.14, "onset_of_direct_absorption_at_10_per_μm_eV": 2.13, "direct_absorption_at_589_nm_per_μm": 9.8, "efficiency_of_an_ideal_solar_cell_0.5_μm_thick_by_direct_absorption_percent": 26.9}, "ground_state": {"method": "r²SCAN+rVV10", "program": "dft", "energy_above_hull_meV_per_atom": 58, "magnetic_order": "none"}, "notes_on_the_results": {"notes": ["Every transition is moved up by 0.10 eV, which makes the least direct gap 0.93 eV, as in HSE06. That is also its band gap.", "The transition across r²SCAN+rVV10's least direct gap, at Γ, is allowed: its Kane energy 2|p|²/m is 3.85 eV, as a mean over polarisations (0.00 across c and 12 along c).", "Some polarisation reaches 1 per μm at 0.96 eV, and at 1.38 eV all of them do, a spread of 0.42 eV. By axis, it is first reached at 1.38 eV across c and 0.96 eV along c.", "Up to 8 eV, the mean ε₂, smoothed by 0.1 eV, has a peak of 18 at 3.4 eV.", "Light of 589 nm lies above the direct gap, so the index there is the real part of a complex one, which we haven't tested and which can change fast with the wavelength. The mean index rises by 0.3991 from 656 to 486 nm, for an Abbe number of 6.4, which doesn't count, since the crystal absorbs at or near those wavelengths.", "Sunlight (AM1.5G) offers 51.7 mA/cm² above the band gap of 0.93 eV, of which a film 500 nm thick on a mirror, with no reflection at its front, absorbs 45.5. With only the radiative loss of a perfect absorber with that gap, a film's efficiency would be 26.9%.", "Spin–orbit coupling, which is left out, narrows the least direct gap by 0.31 eV, and may move the onsets by as much. The absorption at 589 nm could then be much stronger. A solar cell's efficiency could be far from this one.", "The remaining notes are on the crystal's structure and ground state.", "The crystal lies 58 meV per atom above another structure of this formula, a measured one (COD 1527230) in space group Pm-3m."]}, "run_times": {"this_property": ["HSE06 single point with band energies (10 atoms, 80 k-points, bands at 1 k-point): 17 s on 16 vCPUs (AMD EPYC).", "r²SCAN+rVV10 single point with independent-particle optics (10 atoms, 150 k-points, 126 bands, k·p interpolation between the k-points): 50 s on 4 vCPUs (AMD EPYC).", "r²SCAN+rVV10 single point with independent-particle optics (10 atoms, 150 k-points, 1 k-point for the optics, 46 empty bands): 21 s on 4 vCPUs (AMD EPYC).", "Together these used 9.3 vCPU-minutes."]}}